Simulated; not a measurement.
{"formula": "Ba2CuIn3", "space_group": "Cm", "property": "magnetic moments under pressure", "method": {"name": "r²SCAN, from cells of slightly less and more volume with the shape and atoms relaxed, at 0 K", "program": "dft", "known_error": "In our tests of r²SCAN on three strongly magnetic metals, the net moment's fall with pressure was within 12% of the measured one in two of them, but three times too small in YFe₂, and in 29 crystals whose d ln m/d ln V was 1 or more, another meta-GGA found no magnetic order in half, and typically differed by a factor of two in the rest."}, "caution": "Some of these results are doubtful; see the notes after them.", "structure": {"cell": {"a": 11.785, "b": 5.061, "c": 8.437, "beta": 133.98}, "sites": [["Ba", "2a", 0, 0, 0], ["Ba", "2a", 0.1218, 0, 0.6097], ["Cu", "2a", 0.3991, 0, 0.5637], ["In", "2a", 0.3922, 0, 0.2198], ["In", "2a", 0.6951, 0, -0.0042], ["In", "2a", 0.7415, 0, 0.406]], "relaxed_in": "r²SCAN", "starting_structure": "a guess, made by putting other elements into a known structure and scaling its cell"}, "values": {"log_moment_slope_with_log_volume": null, "hydrostatic_bulk_modulus_GPa": 30.6}, "ground_state": {"method": "r²SCAN", "program": "dft", "energy_above_hull_meV_per_atom": 88, "magnetic_order": "ferromagnetic", "kind_of_order_is_decided_in_this_method": false}, "notes_on_the_results": {"notes": ["With 2% less and more volume (steps of 0.02 in ln V), and the shape and atoms relaxed, in the same magnetic order, the pressure changes by +0.63 and −0.60 GPa, which is a bulk modulus of 30.6 GPa. Each 1% of volume changes a by 0.51%, b by 0.08% and c by 0.12%, and the angles too.", "The integral of the spin density's size, which is 0.07 μB per atom, changes by −29.73% when squeezed and by +12.90% when stretched. Those make no single slope, as where the spin state changes. The squeezed side alone gives a d ln m/d ln V of 14.86 and the stretched side 6.45, and neither counts as a result.", "The remaining notes are on the crystal's structure and ground state.", "The magnetic order is undecided, since no order with opposed spins was tried. DFT often gives a metal weak moments that the real one lacks, so this one's may not be real."]}, "run_times": {"this_property": ["r²SCAN relaxation in a fixed cell, 9 runs (6 atoms, 500 k-points, spin-polarised): from 59 s (3 steps) to 1.9 min (4 steps) on 16 vCPUs (Intel Xeon), summing to 13 min."]}}